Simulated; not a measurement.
{"step": "AlF* + H* → Al* + HF*", "face": "Rh(111)", "about": "Part of a network of reactions for the thermal atomic layer deposition of Rh on itself. The slab was cut from the crystal at rev-vdW-DF2's lattice (a = 3.811 Å), and is 6.6 Å thick, with its lowest 50% of atoms held. In rev-vdW-DF2's tests of this slab with Cl, CO and an adatom, a finer k-mesh than the energies' moved an energy of adsorption by up to 0.01 eV (0.6%), a wider cell (where the site was the same) by 0.04 eV (2.1%), and more held layers by 0.06 eV (3.0%), where the percentages are of those energies' mean size. The clean slab has no moment in rev-vdW-DF2, but r²SCAN+rVV10 has a magnetic state that is 3 meV an atom lower, which isn't used.", "method": "Plane-wave PAW DFT in our DFT code. rev-vdW-DF2 made the structures and vibrations, from starts that learned potentials proposed, and r²SCAN+rVV10, optB88-vdW and RPBE are single points on those structures. optB88-vdW is close kin to rev-vdW-DF2, so their agreement shows little, and RPBE has no dispersion, so it binds large fragments too weakly. A star marks what is adsorbed. Each fragment is alone in its cell on a clean face, where a film that grows is crowded and rough. Energies are electronic, with no zero-point energy unless they say so. The slab is Rh64, with its lowest 32 atoms held, in a cell of 1.01 nm² by 25 Å, with a dipole correction. Its k-mesh is 2×2 shifted for structures and 3×3 shifted for energies, which are extrapolated from a Gaussian smearing of 0.2 eV. Each energy had a search for lower electronic states. rev-vdW-DF2's also tested for a magnet, and the other methods have spin only where it found one. Wavenumbers are with the slab held still, so by the reduced mass the stretch of a bond to one of its atoms is too low, by up to about half where that atom is much the lighter. Reactants and products are each at their lowest found, and apart, from runs that aren't among those timed here. Atoms count as bonded within 1.22 times the sum of their covalent radii plus 0.1 Å, and hollows of different stacking aren't told apart.", "search": "The learned potential PET-MAD began 18 scans and 40 guesses with the bonds half made, and refined the lowest, which it also tried at 24 other places. Another learned potential climbed from 32 copies of the lowest tops. DFT tried 3 of the lowest paths, and a lower one may exist. Moves between sites and conformers are taken to be faster than the step. One calculator jumped between all these structures, which is the likely cause of any warning on its trajectory's energy.", "known_errors": ["Against 15 barriers of small molecules on Ru, Rh, Ir and NiAl, derived from measurements (three are those of functionals that match molecular beams, one of them RPBE), the mean absolute error was 0.41 eV (46% of the mean size) in rev-vdW-DF2, 0.50 (55%) in r²SCAN+rVV10, 0.35 (39%) in optB88-vdW and 0.16 (18%) in RPBE. On average rev-vdW-DF2 put the 7 from the gas 0.56 eV (77%) too low, the 5 splittings on the surface 0.29 eV (31%) too low and the 3 recombinations 0.28 eV (22%) too high. In rev-vdW-DF2, 29 differences between them of over 0.2 eV (0.87 on average) were 58% off, and 86% had the right sign. So rev-vdW-DF2 missed our pass mark (0.2 eV and 25%, with differences under 50% off and 85% right in sign). RPBE met it. Trends between faces are barely tested. No measured case had a halogen, a precursor or a large ligand, or was on Mo or a silicide.", "In all 26 whole reactions that were checked against tabulated enthalpies (of metal halides, carbonyls and RuO₄), all four methods put the way from the gaseous precursor to the film too far uphill, by a mean 1.6 to 1.9 eV a molecule (47% to 57% of the mean size). Their spread doesn't show this error, and how it's shared among the steps is unknown.", "A random 162 steps were searched again on PET-MAD alone, about three times as hard and from another seed. In rev-vdW-DF2 its top was over 0.1 eV lower (about 14% of a typical barrier) in 24, and that much higher in 11. Only 10 of the lower ones were converged saddles that lead to the products, and those were at most 0.5 eV lower.", "As a test of the program alone, VASP made r²SCAN+rVV10 single points on the same structures for 1099 steps of smaller fragments without spin. Its barriers differed from our DFT code's by a mean 0.004 eV (0.6% of their mean size), and by at most 0.03."], "outcome": "On the lowest proposed path DFT couldn't converge this step's saddle, so the barrier is only an estimate, which may be too high or too low. The top is no stationary point: DFT relaxed it with its reacting coordinates held where PET-MAD's path was highest, and with springs on any other bond within the adsorbate that was about to part. ", "reaction_energy_eV": {"rev-vdW-DF2": 2.34, "r²SCAN+rVV10": 2.56, "optB88-vdW": 2.35, "RPBE": 2.29, "range": "0.27 eV, 11% of their mean size (0.22 eV without RPBE)", "signs": "agree"}, "in_rev-vdW-DF2": {"apart": {"AlF*": "Al to 3 Rh", "H*": "H to 3 Rh", "Al*": "Al to 3 Rh", "HF*": "no bond to the slab"}, "at_the_top": {"bonds_to_the_slab_Å": {"Al1–Rh(s)": [2.42, 2.42, 2.42]}, "own_bonds_Å": {"F2–H3": 0.95}, "bader_charge_e": 1.13, "bader_charges_e": {"Al1": 1.23, "F2": -0.73, "H3": 0.63}, "work_function_eV": {"clean": 5.43, "with_it": 5.44}, "d_band_centre_of_the_bonded_atoms_when_clean_eV": -1.77, "largest_move_of_a_slab_atom_Å": 0.1, "wavenumbers_cm-1": "67i 22 80 163 171 186 301 341 3432", "structure_Å": "Al1 0.00 0.00 1.82; F2 3.38 -0.82 2.96; H3 2.83 -0.91 2.18; Rh(s) -1.41 -0.82 0.04; Rh(s) 1.42 -0.82 0.05; Rh(s) 0.00 1.64 0.04"}}, "notes": ["In rev-vdW-DF2, r²SCAN+rVV10, optB88-vdW the top lies below the reactants or the products, so the barrier is only the rise to the higher of those."], "run_times": ["a search for a fragment's poses with the learned potential PET-MAD (66 atoms): 245 s on 16 vCPUs (Intel Xeon).", "a search for a step's saddles with the learned potential PET-MAD (67 atoms): 1,377 s on 16 vCPUs (AMD EPYC).", "rev-vdW-DF2 search for a saddle and its ends in our DFT code, with the learned potential PET-MAD choosing the steps (67 atoms): 2,697 s on 16 vCPUs (AMD EPYC).", "rev-vdW-DF2 relaxation of a slab in our DFT code (64 atoms): 27 s on 16 vCPUs (AMD EPYC).", "rev-vdW-DF2 single point on a slab in our DFT code, with a search for lower electronic states, 3 runs (64 to 67 atoms): 18 to 821 s each on 16 vCPUs (AMD EPYC, Intel Xeon).", "r²SCAN+rVV10 single point on a slab in our DFT code, with a search for lower electronic states, 2 runs (64 to 67 atoms): 101 to 490 s each on 16 vCPUs (AMD EPYC, Intel Xeon).", "optB88-vdW single point on a slab in our DFT code, with a search for lower electronic states, 2 runs (64 to 67 atoms): 40 to 142 s each on 16 vCPUs (AMD EPYC, Intel Xeon).", "RPBE single point on a slab in our DFT code, with a search for lower electronic states, 2 runs (64 to 67 atoms): 29 to 130 s each on 16 vCPUs (AMD EPYC, Intel Xeon).", "searches for saddles and their ends with a learned potential, and not DFT (67 atoms): 37 s on one shared H100.", "rev-vdW-DF2 force constants of an adsorbate by finite differences in our DFT code (67 atoms): 222 s on 16 vCPUs (AMD EPYC)."]}